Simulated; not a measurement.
{"material": "amorphous Tb₀.₆Hf₀.₄O₁.₇ on GaN", "family": "amorphous insulators on GaN and silicon carbide", "design": {"channel": "GaN", "host": "Tb", "guest": "Hf", "share": 0.4, "nitrogen": 0}, "what": "one periodic stack of amorphous Tb₀.₆Hf₀.₄O₁.₇ and GaN(0001), with two interfaces", "formula": "Ga120Hf16Tb24H18N120O77", "method": "Quenched from the melt with the learned potential PET-MAD, and partly relaxed in r²SCAN (our DFT code) with the channel's inner planes held. The barriers use this stack's line-up, HSE06 edges for the channel, and dielectric-dependent PBE0 edges for the vibrating glass. The channel is two mirrored halves, whose backs are capped with hydrogen and face each other across a gap.", "check_against_measurements": {"summary": "Barriers for holes were compared with 18 photoemission values from three groups, mostly of simple oxides on GaN. A change of insulator within one group's values was 0.63 eV off, against 1.03 eV for predicting no change, but among the metal oxides alone it was hardly better than predicting no change. Barriers for electrons failed the same check (1.6 eV off, no better than no change), and oxynitrides, the interface's own dipole and the other properties are unchecked.", "properties": {"barrier for holes": {"bar": "missed, with an error in a change of 0.63 eV, where 0.5 was allowed and predicting no change gives 1.03", "least_change_taken_as_resolved": "0.65 eV"}}, "failed": {"barrier for electrons": "an error in a change of 1.63 eV, against a bar of 0.50 and 1.60 for predicting no change"}}, "known_limit": "Against 12 measured cases on GaN and SiC, ten of this method's conduction edges were within about 0.8 eV, as often high as low. MgO's was about 3 eV too low, and that of an oxide of Al and Ti 1.5 eV too high. So a change in the barrier for electrons between insulators was no better than predicting none. Where our DFT code holds a lanthanide's 4f shell in the core, it uses pslibrary's PAW files with an added f projector. That projector was set by agreement with VASP, so a repeat in VASP isn't wholly independent.", "caveats": ["The learned potential treated Tb as Y. DFT has Tb with its 4f shell in the core, so the edges leave out any 4f levels.", "By our own rule, a cell is partly crystallised if its cations' strongest Bragg peak is over half a perfect crystal's. Glassy ones have 0.15 to 0.4 of it, and some lie between.", "The hybrid's gaps of these glasses can miss those of real films by about 2 eV either way. Silica's is 9.9 eV against a measured 8.9 (Afanas'ev and Stesmans, 2000), and MgO's barriers on GaN are 2.3 eV for holes and 0.1 for electrons, against a measured 1.2 and 2.8 (Supardan and colleagues, 2019)."], "quench_ps": 13.8, "partly_crystallised": false, "strongest_bragg_peak_of_the_cations": 0.364, "barriers_ev": {"electrons": 1.373, "holes": 1.373}, "r2scan_gap_at_one_k_point_ev": 2.317, "largest_force_left_ev_angstrom": 0.065, "structure_from_learned_potential": {"lattice_angstrom": [[9.567, 5.524, 0.0], [-9.567, 5.524, 0.0], [0.0, 0.0, 45.541]], "sites_fractional": [["Ga", 0.994, 0.4979, 0.6155], ["Ga", 0.1662, 0.8321, 0.6166], ["Ga", 0.9974, 0.9994, 0.616], ["Ga", 0.1669, 0.3294, 0.6159], ["Ga", 0.3304, 0.6624, 0.6145], ["Ga", 0.3313, 0.1641, 0.6172], ["Ga", 0.4994, 0.504, 0.6169], ["Ga", 0.6689, 0.8383, 0.6151], ["Ga", 0.4969, 0.9974, 0.6155], ["Ga", 0.6595, 0.3289, 0.6166], ["Ga", 0.8272, 0.663, 0.6183], ["Ga", 0.83, 0.1686, 0.6149], ["N", 0.1625, 0.6641, 0.602], ["N", 0.3307, 0.9988, 0.602], ["N", 0.1661, 0.1631, 0.6021], ["N", 0.3323, 0.4976, 0.6015], ["N", 0.4979, 0.8315, 0.6018], ["N", 0.4968, 0.3348, 0.6031], ["N", 0.6653, 0.6682, 0.6023], ["N", 0.8339, 0.0038, 0.6013], ["N", 0.6613, 0.1649, 0.6015], ["N", 0.8264, 0.4964, 0.6026], ["N", 0.9974, 0.83, 0.6031], ["N", 0.0006, 0.3335, 0.602], ["Ga", 0.1659, 0.6666, 0.5591], ["Ga", 0.3328, 0.0, 0.5592], ["Ga", 0.1668, 0.166, 0.5593], ["Ga", 0.3335, 0.4994, 0.5589], ["Ga", 0.5, 0.8333, 0.5589], ["Ga", 0.4996, 0.3336, 0.5597], ["Ga", 0.6667, 0.6665, 0.5594], ["Ga", 0.8337, 0.0006, 0.5588], ["Ga", 0.6659, 0.1666, 0.5588], ["Ga", 0.8321, 0.4997, 0.5595], ["Ga", 0.9996, 0.8325, 0.5599], ["Ga", 0.0005, 0.3335, 0.5591], ["N", 0.0, 0.5, 0.545], ["N", 0.1667, 0.8333, 0.545], ["N", 0.0, 0.0, 0.545], ["N", 0.1667, 0.3333, 0.545], ["N", 0.3333, 0.6667, 0.545], ["N", 0.3333, 0.1667, 0.545], ["N", 0.5, 0.5, 0.545], ["N", 0.6667, 0.8333, 0.545], ["N", 0.5, 0.0, 0.545], ["N", 0.6667, 0.3333, 0.545], ["N", 0.8333, 0.6667, 0.545], ["N", 0.8333, 0.1667, 0.545], ["Ga", 0.0, 0.5, 0.502], ["Ga", 0.1667, 0.8333, 0.502], ["Ga", 0.0, 0.0, 0.502], ["Ga", 0.1667, 0.3333, 0.502], ["Ga", 0.3333, 0.6667, 0.502], ["Ga", 0.3333, 0.1667, 0.502], ["Ga", 0.5, 0.5, 0.502], ["Ga", 0.6667, 0.8333, 0.502], ["Ga", 0.5, 0.0, 0.502], ["Ga", 0.6667, 0.3333, 0.502], ["Ga", 0.8333, 0.6667, 0.502], ["Ga", 0.8333, 0.1667, 0.502], ["N", 0.1667, 0.6667, 0.488], ["N", 0.3333, 1.0, 0.488], ["N", 0.1667, 0.1667, 0.488], ["N", 0.3333, 0.5, 0.488], ["N", 0.5, 0.8333, 0.488], ["N", 0.5, 0.3333, 0.488], ["N", 0.6667, 0.6667, 0.488], ["N", 0.8333, 1.0, 0.488], ["N", 0.6667, 0.1667, 0.488], ["N", 0.8333, 0.5, 0.488], ["N", 0.0, 0.8333, 0.488], ["N", 1.0, 0.3333, 0.488], ["Ga", 0.1667, 0.6667, 0.445], ["Ga", 0.3333, 1.0, 0.445], ["Ga", 0.1667, 0.1667, 0.445], ["Ga", 0.3333, 0.5, 0.445], ["Ga", 0.5, 0.8333, 0.445], ["Ga", 0.5, 0.3333, 0.445], ["Ga", 0.6667, 0.6667, 0.445], ["Ga", 0.8333, 1.0, 0.445], ["Ga", 0.6667, 0.1667, 0.445], ["Ga", 0.8333, 0.5, 0.445], ["Ga", 0.0, 0.8333, 0.445], ["Ga", 1.0, 0.3333, 0.445], ["N", 0.0, 0.5, 0.431], ["N", 0.1667, 0.8333, 0.431], ["N", 0.0, 0.0, 0.431], ["N", 0.1667, 0.3333, 0.431], ["N", 0.3333, 0.6667, 0.431], ["N", 0.3333, 0.1667, 0.431], ["N", 0.5, 0.5, 0.431], ["N", 0.6667, 0.8333, 0.431], ["N", 0.5, 0.0, 0.431], ["N", 0.6667, 0.3333, 0.431], ["N", 0.8333, 0.6667, 0.431], ["N", 0.8333, 0.1667, 0.431], ["Ga", 0.0, 0.5, 0.388], ["Ga", 0.1667, 0.8333, 0.388], ["Ga", 0.0, 0.0, 0.388], ["Ga", 0.1667, 0.3333, 0.388], ["Ga", 0.3333, 0.6667, 0.388], ["Ga", 0.3333, 0.1667, 0.388], ["Ga", 0.5, 0.5, 0.388], ["Ga", 0.6667, 0.8333, 0.388], ["Ga", 0.5, 0.0, 0.388], ["Ga", 0.6667, 0.3333, 0.388], ["Ga", 0.8333, 0.6667, 0.388], ["Ga", 0.8333, 0.1667, 0.388], ["N", 0.1667, 0.6667, 0.3739], ["N", 0.3333, 1.0, 0.3739], ["N", 0.1667, 0.1667, 0.3739], ["N", 0.3333, 0.5, 0.3739], ["N", 0.5, 0.8333, 0.3739], ["N", 0.5, 0.3333, 0.3739], ["N", 0.6667, 0.6667, 0.3739], ["N", 0.8333, 1.0, 0.3739], ["N", 0.6667, 0.1667, 0.3739], ["N", 0.8333, 0.5, 0.3739], ["N", 0.0, 0.8333, 0.3739], ["N", 1.0, 0.3333, 0.3739], ["H", 0.3333, 1.0, 0.3515], ["H", 0.1667, 0.1667, 0.3515], ["H", 0.3333, 0.5, 0.3515], ["H", 0.5, 0.8333, 0.3515], ["H", 0.6667, 0.6667, 0.3515], ["H", 0.6667, 0.1667, 0.3515], ["H", 0.8333, 0.5, 0.3515], ["H", 0.0, 0.8333, 0.3515], ["H", 1.0, 0.3333, 0.3515], ["Ga", 0.0039, 0.5026, 0.0007], ["Ga", 0.1684, 0.84, 0.9984], ["Ga", 0.9978, 0.9995, 0.0022], ["Ga", 0.1694, 0.3337, 0.0003], ["Ga", 0.3365, 0.6659, 0.9991], ["Ga", 0.3433, 0.1694, 0.0026], ["Ga", 0.5036, 0.4992, 0.9983], ["Ga", 0.6674, 0.8347, 0.9995], ["Ga", 0.4986, 0.9987, 0.9997], ["Ga", 0.6757, 0.3353, 0.9993], ["Ga", 0.8392, 0.6671, 0.0002], ["Ga", 0.833, 0.167, 0.0032], ["N", 0.1715, 0.6713, 0.0126], ["N", 0.3341, 0.9983, 0.0149], ["N", 0.1701, 0.1665, 0.014], ["N", 0.3379, 0.5007, 0.0138], ["N", 0.5012, 0.8321, 0.0139], ["N", 0.5097, 0.3387, 0.0141], ["N", 0.6696, 0.6678, 0.0125], ["N", 0.8313, 0.9988, 0.0152], ["N", 0.6641, 0.165, 0.0146], ["N", 0.8378, 0.5012, 0.0148], ["N", 0.0011, 0.8348, 0.0148], ["N", 0.0035, 0.3355, 0.0145], ["Ga", 0.1679, 0.668, 0.0563], ["Ga", 0.3332, 0.9989, 0.0572], ["Ga", 0.1672, 0.1669, 0.0571], ["Ga", 0.3346, 0.5006, 0.0566], ["Ga", 0.5002, 0.8331, 0.0567], ["Ga", 0.5022, 0.3351, 0.0569], ["Ga", 0.6669, 0.6667, 0.0562], ["Ga", 0.8325, 0.999, 0.0577], ["Ga", 0.6652, 0.1663, 0.0572], ["Ga", 0.8336, 0.4999, 0.0572], ["Ga", 0.0004, 0.8331, 0.0572], ["Ga", 0.0011, 0.3342, 0.0574], ["N", 0.0, 0.5, 0.0711], ["N", 0.1667, 0.8333, 0.0711], ["N", 0.0, 0.0, 0.0711], ["N", 0.1667, 0.3333, 0.0711], ["N", 0.3333, 0.6667, 0.0711], ["N", 0.3333, 0.1667, 0.0711], ["N", 0.5, 0.5, 0.0711], ["N", 0.6667, 0.8333, 0.0711], ["N", 0.5, 0.0, 0.0711], ["N", 0.6667, 0.3333, 0.0711], ["N", 0.8333, 0.6667, 0.0711], ["N", 0.8333, 0.1667, 0.0711], ["Ga", 0.0, 0.5, 0.1141], ["Ga", 0.1667, 0.8333, 0.1141], ["Ga", 0.0, 0.0, 0.1141], ["Ga", 0.1667, 0.3333, 0.1141], ["Ga", 0.3333, 0.6667, 0.1141], ["Ga", 0.3333, 0.1667, 0.1141], ["Ga", 0.5, 0.5, 0.1141], ["Ga", 0.6667, 0.8333, 0.1141], ["Ga", 0.5, 0.0, 0.1141], ["Ga", 0.6667, 0.3333, 0.1141], ["Ga", 0.8333, 0.6667, 0.1141], ["Ga", 0.8333, 0.1667, 0.1141], ["N", 0.1667, 0.6667, 0.1281], ["N", 0.3333, 1.0, 0.1281], ["N", 0.1667, 0.1667, 0.1281], ["N", 0.3333, 0.5, 0.1281], ["N", 0.5, 0.8333, 0.1281], ["N", 0.5, 0.3333, 0.1281], ["N", 0.6667, 0.6667, 0.1281], ["N", 0.8333, 1.0, 0.1281], ["N", 0.6667, 0.1667, 0.1281], ["N", 0.8333, 0.5, 0.1281], ["N", 0.0, 0.8333, 0.1281], ["N", 1.0, 0.3333, 0.1281], ["Ga", 0.1667, 0.6667, 0.1711], ["Ga", 0.3333, 1.0, 0.1711], ["Ga", 0.1667, 0.1667, 0.1711], ["Ga", 0.3333, 0.5, 0.1711], ["Ga", 0.5, 0.8333, 0.1711], ["Ga", 0.5, 0.3333, 0.1711], ["Ga", 0.6667, 0.6667, 0.1711], ["Ga", 0.8333, 1.0, 0.1711], ["Ga", 0.6667, 0.1667, 0.1711], ["Ga", 0.8333, 0.5, 0.1711], ["Ga", 0.0, 0.8333, 0.1711], ["Ga", 1.0, 0.3333, 0.1711], ["N", 0.0, 0.5, 0.1851], ["N", 0.1667, 0.8333, 0.1851], ["N", 0.0, 0.0, 0.1851], ["N", 0.1667, 0.3333, 0.1851], ["N", 0.3333, 0.6667, 0.1851], ["N", 0.3333, 0.1667, 0.1851], ["N", 0.5, 0.5, 0.1851], ["N", 0.6667, 0.8333, 0.1851], ["N", 0.5, 0.0, 0.1851], ["N", 0.6667, 0.3333, 0.1851], ["N", 0.8333, 0.6667, 0.1851], ["N", 0.8333, 0.1667, 0.1851], ["Ga", 0.0, 0.5, 0.2281], ["Ga", 0.1667, 0.8333, 0.2281], ["Ga", 0.0, 0.0, 0.2281], ["Ga", 0.1667, 0.3333, 0.2281], ["Ga", 0.3333, 0.6667, 0.2281], ["Ga", 0.3333, 0.1667, 0.2281], ["Ga", 0.5, 0.5, 0.2281], ["Ga", 0.6667, 0.8333, 0.2281], ["Ga", 0.5, 0.0, 0.2281], ["Ga", 0.6667, 0.3333, 0.2281], ["Ga", 0.8333, 0.6667, 0.2281], ["Ga", 0.8333, 0.1667, 0.2281], ["N", 0.1667, 0.6667, 0.2422], ["N", 0.3333, 1.0, 0.2422], ["N", 0.1667, 0.1667, 0.2422], ["N", 0.3333, 0.5, 0.2422], ["N", 0.5, 0.8333, 0.2422], ["N", 0.5, 0.3333, 0.2422], ["N", 0.6667, 0.6667, 0.2422], ["N", 0.8333, 1.0, 0.2422], ["N", 0.6667, 0.1667, 0.2422], ["N", 0.8333, 0.5, 0.2422], ["N", 0.0, 0.8333, 0.2422], ["N", 1.0, 0.3333, 0.2422], ["H", 0.3333, 1.0, 0.2646], ["H", 0.1667, 0.1667, 0.2646], ["H", 0.3333, 0.5, 0.2646], ["H", 0.5, 0.8333, 0.2646], ["H", 0.6667, 0.6667, 0.2646], ["H", 0.6667, 0.1667, 0.2646], ["H", 0.8333, 0.5, 0.2646], ["H", 0.0, 0.8333, 0.2646], ["H", 1.0, 0.3333, 0.2646], ["Tb", 0.5407, 0.9232, 0.7419], ["O", 0.9, 0.6862, 0.901], ["O", 0.369, 0.1694, 0.9628], ["O", 0.1848, 0.3307, 0.656], ["Hf", 0.8935, 0.9184, 0.7439], ["Tb", 0.1161, 0.7151, 0.746], ["O", 0.9564, 0.2131, 0.9129], ["O", 0.7052, 0.3369, 0.9591], ["Tb", 0.8006, 0.6001, 0.8079], ["O", 0.643, 0.2996, 0.6581], ["O", 0.6737, 0.0033, 0.9123], ["O", 0.8122, 0.4549, 0.7171], ["O", 0.4075, 0.521, 0.7961], ["O", 0.5257, 0.5519, 0.7217], ["Hf", 0.9672, 0.8548, 0.8705], ["O", 0.6679, 0.4314, 0.7689], ["O", 0.3033, 0.136, 0.8056], ["O", 0.1479, 0.4171, 0.7737], ["O", 0.4937, 0.791, 0.7018], ["Tb", 0.7095, 0.6709, 0.9294], ["O", 0.0007, 0.5069, 0.9594], ["O", 0.477, 0.9647, 0.9601], ["O", 0.382, 0.9634, 0.7126], ["O", 0.7623, 0.7598, 0.8511], ["O", 0.7024, 0.0284, 0.8494], ["O", 0.6543, 0.2392, 0.8465], ["O", 0.6137, 0.482, 0.9004], ["Hf", 0.5935, 0.7017, 0.6834], ["O", 0.7724, 0.7918, 0.7068], ["Hf", 0.7224, 0.3039, 0.7501], ["Tb", 0.1349, 0.5841, 0.8702], ["O", 0.5199, 0.6751, 0.9092], ["O", 0.9806, 0.8283, 0.8216], ["O", 0.9642, 0.4876, 0.9033], ["Tb", 0.6472, 0.8439, 0.8746], ["O", 0.7092, 0.2715, 0.9053], ["O", 0.6605, 0.1805, 0.7107], ["Hf", 0.869, 0.3302, 0.9347], ["O", 0.7682, 0.9992, 0.7348], ["O", 0.2395, 0.4849, 0.895], ["O", 0.8167, 0.1797, 0.6551], ["O", 0.5088, 0.4936, 0.9566], ["O", 0.2371, 0.4124, 0.7154], ["Tb", 0.1422, 0.4744, 0.6804], ["Hf", 0.4145, 0.7055, 0.805], ["Hf", 0.3636, 0.5043, 0.7507], ["O", 0.2042, 0.7415, 0.9105], ["O", 0.031, 0.0636, 0.7159], ["Hf", 0.331, 0.8104, 0.6804], ["O", 0.1401, 0.9821, 0.8988], ["O", 0.6818, 0.8595, 0.6556], ["O", 0.9246, 0.532, 0.8391], ["O", 0.6692, 0.8468, 0.9575], ["O", 0.9499, 0.2917, 0.705], ["O", 0.8546, 0.6623, 0.96], ["Tb", 0.0187, 0.4614, 0.8038], ["O", 0.0925, 0.3764, 0.8403], ["Tb", 0.9917, 0.8278, 0.6795], ["Tb", 0.3524, 0.3405, 0.6847], ["Tb", 0.182, 0.0974, 0.9397], ["O", 0.5824, 0.8965, 0.7933], ["Tb", 0.4841, 0.5197, 0.8656], ["O", 0.8329, 0.2693, 0.7809], ["O", 0.0003, 0.0455, 0.8529], ["O", 0.1794, 0.6619, 0.7058], ["O", 0.9768, 0.7839, 0.7287], ["O", 0.441, 0.136, 0.893], ["O", 0.4726, 0.6942, 0.8462], ["O", 0.1844, 0.3378, 0.9603], ["O", 0.9819, 0.0122, 0.9617], ["Tb", 0.7437, 0.5968, 0.7348], ["Hf", 0.8148, 0.3356, 0.6815], ["O", 0.6174, 0.4607, 0.8397], ["Tb", 0.3495, 0.1273, 0.7566], ["Hf", 0.4853, 0.1379, 0.6845], ["Tb", 0.6571, 0.1094, 0.8091], ["O", 0.1269, 0.8001, 0.8606], ["O", 0.394, 0.9969, 0.8451], ["Hf", 0.3284, 0.4743, 0.9335], ["O", 0.2406, 0.9052, 0.7685], ["O", 0.5517, 0.1278, 0.7677], ["Hf", 0.6048, 0.0971, 0.8802], ["O", 0.9854, 0.9954, 0.6563], ["O", 0.4513, 0.8885, 0.8916], ["Tb", 0.8546, 0.0473, 0.6836], ["O", 0.5001, 0.5234, 0.6583], ["O", 0.3831, 0.6969, 0.7586], ["O", 0.8376, 0.8865, 0.9047], ["O", 0.9854, 0.0677, 0.7778], ["Tb", 0.8617, 0.9333, 0.8146], ["O", 0.3186, 0.653, 0.6551], ["O", 0.4377, 0.2415, 0.7143], ["Tb", 0.4451, 0.2245, 0.8424], ["Tb", 0.0492, 0.2453, 0.7418], ["Tb", 0.2206, 0.2955, 0.8055], ["Hf", 0.4869, 0.8333, 0.9342], ["Tb", 0.7744, 0.4582, 0.8743], ["O", 0.3512, 0.1711, 0.658], ["Tb", 0.5252, 0.2991, 0.9302], ["O", 0.9558, 0.5865, 0.777], ["O", 0.7871, 0.757, 0.7746], ["O", 0.308, 0.2962, 0.9137], ["Tb", 0.1185, 0.2598, 0.8769], ["O", 0.9709, 0.4786, 0.6564], ["O", 0.1423, 0.8511, 0.9586], ["Hf", 0.2847, 0.9235, 0.8867], ["O", 0.1741, 0.8288, 0.6579], ["O", 0.2837, 0.2892, 0.7597], ["O", 0.3548, 0.6548, 0.9579], ["O", 0.2289, 0.6836, 0.816], ["Hf", 0.0241, 0.6763, 0.9342], ["O", 0.3152, 0.3198, 0.8504], ["O", 0.8313, 0.1696, 0.9629], ["Hf", 0.8441, 0.029, 0.9348], ["O", 0.4735, 0.9847, 0.6561], ["O", 0.8185, 0.6641, 0.6583], ["Tb", 0.2035, 0.8872, 0.815]]}, "structure_after_r2scan": {"lattice_angstrom": [[9.567, 5.524, 0.0], [-9.567, 5.524, 0.0], [0.0, 0.0, 45.541]], "sites_fractional": [["Ga", 0.9933, 0.4993, 0.6151], ["Ga", 0.1653, 0.8343, 0.6162], ["Ga", 0.9956, 0.0012, 0.6162], ["Ga", 0.1672, 0.3313, 0.6156], ["Ga", 0.3304, 0.6644, 0.6144], ["Ga", 0.3306, 0.1656, 0.6172], ["Ga", 0.499, 0.5054, 0.6168], ["Ga", 0.6673, 0.8384, 0.615], ["Ga", 0.4966, 0.9989, 0.6152], ["Ga", 0.6594, 0.3308, 0.6163], ["Ga", 0.8282, 0.6656, 0.6184], ["Ga", 0.8293, 0.17, 0.6149], ["N", 0.1623, 0.6659, 0.602], ["N", 0.3306, 0.0008, 0.6018], ["N", 0.1652, 0.1641, 0.6021], ["N", 0.3325, 0.4998, 0.6013], ["N", 0.4973, 0.8331, 0.6016], ["N", 0.496, 0.336, 0.603], ["N", 0.6653, 0.6694, 0.6023], ["N", 0.832, 0.0046, 0.6013], ["N", 0.6609, 0.1665, 0.6014], ["N", 0.826, 0.4982, 0.6025], ["N", 0.997, 0.8327, 0.6029], ["N", 0.0003, 0.3348, 0.602], ["Ga", 0.1659, 0.6668, 0.5591], ["Ga", 0.3328, 0.0003, 0.5592], ["Ga", 0.1667, 0.166, 0.5594], ["Ga", 0.3336, 0.4998, 0.5589], ["Ga", 0.5, 0.8335, 0.5589], ["Ga", 0.4993, 0.3338, 0.5597], ["Ga", 0.6668, 0.6668, 0.5595], ["Ga", 0.8336, 0.0007, 0.5589], ["Ga", 0.6658, 0.1667, 0.5589], ["Ga", 0.8319, 0.5001, 0.5595], ["Ga", 0.9994, 0.833, 0.5599], ["Ga", 0.0005, 0.3336, 0.5591], ["N", 0.0, 0.5, 0.545], ["N", 0.1667, 0.8333, 0.545], ["N", 0.0, 0.0, 0.545], ["N", 0.1667, 0.3333, 0.545], ["N", 0.3333, 0.6667, 0.545], ["N", 0.3333, 0.1667, 0.545], ["N", 0.5, 0.5, 0.545], ["N", 0.6667, 0.8333, 0.545], ["N", 0.5, 0.0, 0.545], ["N", 0.6667, 0.3333, 0.545], ["N", 0.8333, 0.6667, 0.545], ["N", 0.8333, 0.1667, 0.545], ["Ga", 0.0, 0.5, 0.502], ["Ga", 0.1667, 0.8333, 0.502], ["Ga", 0.0, 0.0, 0.502], ["Ga", 0.1667, 0.3333, 0.502], ["Ga", 0.3333, 0.6667, 0.502], ["Ga", 0.3333, 0.1667, 0.502], ["Ga", 0.5, 0.5, 0.502], ["Ga", 0.6667, 0.8333, 0.502], ["Ga", 0.5, 0.0, 0.502], ["Ga", 0.6667, 0.3333, 0.502], ["Ga", 0.8333, 0.6667, 0.502], ["Ga", 0.8333, 0.1667, 0.502], ["N", 0.1667, 0.6667, 0.488], ["N", 0.3333, 1.0, 0.488], ["N", 0.1667, 0.1667, 0.488], ["N", 0.3333, 0.5, 0.488], ["N", 0.5, 0.8333, 0.488], ["N", 0.5, 0.3333, 0.488], ["N", 0.6667, 0.6667, 0.488], ["N", 0.8333, 1.0, 0.488], ["N", 0.6667, 0.1667, 0.488], ["N", 0.8333, 0.5, 0.488], ["N", 0.0, 0.8333, 0.488], ["N", 1.0, 0.3333, 0.488], ["Ga", 0.1667, 0.6667, 0.445], ["Ga", 0.3333, 1.0, 0.445], ["Ga", 0.1667, 0.1667, 0.445], ["Ga", 0.3333, 0.5, 0.445], ["Ga", 0.5, 0.8333, 0.445], ["Ga", 0.5, 0.3333, 0.445], ["Ga", 0.6667, 0.6667, 0.445], ["Ga", 0.8333, 1.0, 0.445], ["Ga", 0.6667, 0.1667, 0.445], ["Ga", 0.8333, 0.5, 0.445], ["Ga", 0.0, 0.8333, 0.445], ["Ga", 1.0, 0.3333, 0.445], ["N", 0.0, 0.5, 0.431], ["N", 0.1667, 0.8333, 0.431], ["N", 0.0, 0.0, 0.431], ["N", 0.1667, 0.3333, 0.431], ["N", 0.3333, 0.6667, 0.431], ["N", 0.3333, 0.1667, 0.431], ["N", 0.5, 0.5, 0.431], ["N", 0.6667, 0.8333, 0.431], ["N", 0.5, 0.0, 0.431], ["N", 0.6667, 0.3333, 0.431], ["N", 0.8333, 0.6667, 0.431], ["N", 0.8333, 0.1667, 0.431], ["Ga", 0.0, 0.5, 0.388], ["Ga", 0.1667, 0.8333, 0.388], ["Ga", 0.0, 0.0, 0.388], ["Ga", 0.1667, 0.3333, 0.388], ["Ga", 0.3333, 0.6667, 0.388], ["Ga", 0.3333, 0.1667, 0.388], ["Ga", 0.5, 0.5, 0.388], ["Ga", 0.6667, 0.8333, 0.388], ["Ga", 0.5, 0.0, 0.388], ["Ga", 0.6667, 0.3333, 0.388], ["Ga", 0.8333, 0.6667, 0.388], ["Ga", 0.8333, 0.1667, 0.388], ["N", 0.1667, 0.6667, 0.3739], ["N", 0.3333, 1.0, 0.3739], ["N", 0.1667, 0.1667, 0.3739], ["N", 0.3333, 0.5, 0.3739], ["N", 0.5, 0.8333, 0.3739], ["N", 0.5, 0.3333, 0.3739], ["N", 0.6667, 0.6667, 0.3739], ["N", 0.8333, 1.0, 0.3739], ["N", 0.6667, 0.1667, 0.3739], ["N", 0.8333, 0.5, 0.3739], ["N", 0.0, 0.8333, 0.3739], ["N", 1.0, 0.3333, 0.3739], ["H", 0.3333, 1.0, 0.3515], ["H", 0.1667, 0.1667, 0.3515], ["H", 0.3333, 0.5, 0.3515], ["H", 0.5, 0.8333, 0.3515], ["H", 0.6667, 0.6667, 0.3515], ["H", 0.6667, 0.1667, 0.3515], ["H", 0.8333, 0.5, 0.3515], ["H", 0.0, 0.8333, 0.3515], ["H", 1.0, 0.3333, 0.3515], ["Ga", 0.0046, 0.5014, 0.0009], ["Ga", 0.1689, 0.8373, 0.999], ["Ga", 0.9984, 0.9977, 0.0019], ["Ga", 0.1705, 0.3325, 0.9998], ["Ga", 0.3366, 0.6651, 0.9994], ["Ga", 0.3428, 0.1673, 0.0019], ["Ga", 0.5046, 0.4987, 0.9981], ["Ga", 0.6677, 0.8339, 0.9995], ["Ga", 0.4994, 0.9981, 0.9995], ["Ga", 0.6771, 0.335, 0.9994], ["Ga", 0.8406, 0.6662, 0.0004], ["Ga", 0.8332, 0.1658, 0.0031], ["N", 0.1718, 0.6693, 0.0131], ["N", 0.3352, 0.9978, 0.0147], ["N", 0.1706, 0.1655, 0.0138], ["N", 0.3382, 0.4994, 0.0136], ["N", 0.5017, 0.8316, 0.0139], ["N", 0.5097, 0.3371, 0.0137], ["N", 0.6705, 0.6673, 0.0125], ["N", 0.8322, 0.998, 0.0151], ["N", 0.6649, 0.1644, 0.0146], ["N", 0.8389, 0.5003, 0.015], ["N", 0.0021, 0.8341, 0.0149], ["N", 0.0046, 0.334, 0.0142], ["Ga", 0.1678, 0.6676, 0.0565], ["Ga", 0.3334, 0.999, 0.0571], ["Ga", 0.1672, 0.1667, 0.0569], ["Ga", 0.3345, 0.5002, 0.0565], ["Ga", 0.5002, 0.8332, 0.0567], ["Ga", 0.5021, 0.3348, 0.0567], ["Ga", 0.667, 0.6667, 0.0562], ["Ga", 0.8326, 0.999, 0.0576], ["Ga", 0.6653, 0.1663, 0.0571], ["Ga", 0.8337, 0.4999, 0.0573], ["Ga", 0.0004, 0.8332, 0.0572], ["Ga", 0.0013, 0.3341, 0.0572], ["N", 0.0, 0.5, 0.0711], ["N", 0.1667, 0.8333, 0.0711], ["N", 0.0, 0.0, 0.0711], ["N", 0.1667, 0.3333, 0.0711], ["N", 0.3333, 0.6667, 0.0711], ["N", 0.3333, 0.1667, 0.0711], ["N", 0.5, 0.5, 0.0711], ["N", 0.6667, 0.8333, 0.0711], ["N", 0.5, 0.0, 0.0711], ["N", 0.6667, 0.3333, 0.0711], ["N", 0.8333, 0.6667, 0.0711], ["N", 0.8333, 0.1667, 0.0711], ["Ga", 0.0, 0.5, 0.1141], ["Ga", 0.1667, 0.8333, 0.1141], ["Ga", 0.0, 0.0, 0.1141], ["Ga", 0.1667, 0.3333, 0.1141], ["Ga", 0.3333, 0.6667, 0.1141], ["Ga", 0.3333, 0.1667, 0.1141], ["Ga", 0.5, 0.5, 0.1141], ["Ga", 0.6667, 0.8333, 0.1141], ["Ga", 0.5, 0.0, 0.1141], ["Ga", 0.6667, 0.3333, 0.1141], ["Ga", 0.8333, 0.6667, 0.1141], ["Ga", 0.8333, 0.1667, 0.1141], ["N", 0.1667, 0.6667, 0.1281], ["N", 0.3333, 1.0, 0.1281], ["N", 0.1667, 0.1667, 0.1281], ["N", 0.3333, 0.5, 0.1281], ["N", 0.5, 0.8333, 0.1281], ["N", 0.5, 0.3333, 0.1281], ["N", 0.6667, 0.6667, 0.1281], ["N", 0.8333, 1.0, 0.1281], ["N", 0.6667, 0.1667, 0.1281], ["N", 0.8333, 0.5, 0.1281], ["N", 0.0, 0.8333, 0.1281], ["N", 1.0, 0.3333, 0.1281], ["Ga", 0.1667, 0.6667, 0.1711], ["Ga", 0.3333, 1.0, 0.1711], ["Ga", 0.1667, 0.1667, 0.1711], ["Ga", 0.3333, 0.5, 0.1711], ["Ga", 0.5, 0.8333, 0.1711], ["Ga", 0.5, 0.3333, 0.1711], ["Ga", 0.6667, 0.6667, 0.1711], ["Ga", 0.8333, 1.0, 0.1711], ["Ga", 0.6667, 0.1667, 0.1711], ["Ga", 0.8333, 0.5, 0.1711], ["Ga", 0.0, 0.8333, 0.1711], ["Ga", 1.0, 0.3333, 0.1711], ["N", 0.0, 0.5, 0.1851], ["N", 0.1667, 0.8333, 0.1851], ["N", 0.0, 0.0, 0.1851], ["N", 0.1667, 0.3333, 0.1851], ["N", 0.3333, 0.6667, 0.1851], ["N", 0.3333, 0.1667, 0.1851], ["N", 0.5, 0.5, 0.1851], ["N", 0.6667, 0.8333, 0.1851], ["N", 0.5, 0.0, 0.1851], ["N", 0.6667, 0.3333, 0.1851], ["N", 0.8333, 0.6667, 0.1851], ["N", 0.8333, 0.1667, 0.1851], ["Ga", 0.0, 0.5, 0.2281], ["Ga", 0.1667, 0.8333, 0.2281], ["Ga", 0.0, 0.0, 0.2281], ["Ga", 0.1667, 0.3333, 0.2281], ["Ga", 0.3333, 0.6667, 0.2281], ["Ga", 0.3333, 0.1667, 0.2281], ["Ga", 0.5, 0.5, 0.2281], ["Ga", 0.6667, 0.8333, 0.2281], ["Ga", 0.5, 0.0, 0.2281], ["Ga", 0.6667, 0.3333, 0.2281], ["Ga", 0.8333, 0.6667, 0.2281], ["Ga", 0.8333, 0.1667, 0.2281], ["N", 0.1667, 0.6667, 0.2422], ["N", 0.3333, 1.0, 0.2422], ["N", 0.1667, 0.1667, 0.2422], ["N", 0.3333, 0.5, 0.2422], ["N", 0.5, 0.8333, 0.2422], ["N", 0.5, 0.3333, 0.2422], ["N", 0.6667, 0.6667, 0.2422], ["N", 0.8333, 1.0, 0.2422], ["N", 0.6667, 0.1667, 0.2422], ["N", 0.8333, 0.5, 0.2422], ["N", 0.0, 0.8333, 0.2422], ["N", 1.0, 0.3333, 0.2422], ["H", 0.3333, 1.0, 0.2646], ["H", 0.1667, 0.1667, 0.2646], ["H", 0.3333, 0.5, 0.2646], ["H", 0.5, 0.8333, 0.2646], ["H", 0.6667, 0.6667, 0.2646], ["H", 0.6667, 0.1667, 0.2646], ["H", 0.8333, 0.5, 0.2646], ["H", 0.0, 0.8333, 0.2646], ["H", 1.0, 0.3333, 0.2646], ["Tb", 0.5283, 0.9186, 0.7432], ["O", 0.9062, 0.6883, 0.9013], ["O", 0.3636, 0.1678, 0.962], ["O", 0.1895, 0.3362, 0.6554], ["Hf", 0.8848, 0.9168, 0.7446], ["Tb", 0.107, 0.7097, 0.7456], ["O", 0.9603, 0.2079, 0.9138], ["O", 0.71, 0.3376, 0.9593], ["Tb", 0.7982, 0.6028, 0.8092], ["O", 0.6421, 0.3034, 0.6576], ["O", 0.6735, 0.9988, 0.9119], ["O", 0.8104, 0.4558, 0.7175], ["O", 0.399, 0.5105, 0.7958], ["O", 0.5158, 0.5487, 0.721], ["Hf", 0.97, 0.8557, 0.8708], ["O", 0.6647, 0.4284, 0.7693], ["O", 0.2995, 0.128, 0.8044], ["O", 0.144, 0.4171, 0.7731], ["O", 0.4882, 0.7955, 0.702], ["Tb", 0.7142, 0.6707, 0.9297], ["O", 0.005, 0.503, 0.9597], ["O", 0.4827, 0.9691, 0.9597], ["O", 0.3748, 0.9678, 0.7118], ["O", 0.7651, 0.7548, 0.8515], ["O", 0.7049, 0.024, 0.8489], ["O", 0.6589, 0.2383, 0.8463], ["O", 0.6205, 0.4834, 0.901], ["Hf", 0.5835, 0.7019, 0.684], ["O", 0.7631, 0.7925, 0.7071], ["Hf", 0.7159, 0.3008, 0.7495], ["Tb", 0.1383, 0.5885, 0.8696], ["O", 0.5161, 0.671, 0.9101], ["O", 0.9817, 0.8305, 0.8216], ["O", 0.9667, 0.4857, 0.9035], ["Tb", 0.6449, 0.8372, 0.8746], ["O", 0.7131, 0.2668, 0.9053], ["O", 0.6592, 0.1804, 0.7096], ["Hf", 0.8723, 0.3278, 0.9349], ["O", 0.7618, 0.0009, 0.7359], ["O", 0.2411, 0.4865, 0.8946], ["O", 0.8139, 0.1814, 0.6549], ["O", 0.5119, 0.495, 0.9568], ["O", 0.2288, 0.4093, 0.7155], ["Tb", 0.14, 0.4751, 0.68], ["Hf", 0.4099, 0.6962, 0.8054], ["Hf", 0.3537, 0.4979, 0.751], ["O", 0.2076, 0.7438, 0.9105], ["O", 0.0224, 0.0576, 0.7159], ["Hf", 0.3263, 0.8139, 0.6801], ["O", 0.145, 0.9917, 0.8986], ["O", 0.6738, 0.8567, 0.6554], ["O", 0.9289, 0.5367, 0.8397], ["O", 0.6683, 0.8447, 0.9576], ["O", 0.9462, 0.2937, 0.7045], ["O", 0.8574, 0.6583, 0.9604], ["Tb", 0.0135, 0.4579, 0.8038], ["O", 0.0871, 0.3702, 0.84], ["Tb", 0.9934, 0.8366, 0.6804], ["Tb", 0.3536, 0.345, 0.6855], ["Tb", 0.1832, 0.1227, 0.9386], ["O", 0.5721, 0.8902, 0.7939], ["Tb", 0.4769, 0.5076, 0.8676], ["O", 0.8308, 0.2681, 0.7795], ["O", 0.9995, 0.0449, 0.8527], ["O", 0.1735, 0.6645, 0.7046], ["O", 0.968, 0.783, 0.7298], ["O", 0.4467, 0.1382, 0.8923], ["O", 0.4736, 0.6846, 0.8459], ["O", 0.1911, 0.3338, 0.9595], ["O", 0.9814, 0.0073, 0.9615], ["Tb", 0.7357, 0.5948, 0.7353], ["Hf", 0.8131, 0.3388, 0.6813], ["O", 0.6146, 0.4557, 0.8403], ["Tb", 0.344, 0.1201, 0.7551], ["Hf", 0.485, 0.1409, 0.6839], ["Tb", 0.6553, 0.1068, 0.8087], ["O", 0.1298, 0.8038, 0.8612], ["O", 0.396, 0.9952, 0.8449], ["Hf", 0.3345, 0.4828, 0.9331], ["O", 0.2483, 0.8965, 0.7678], ["O", 0.5476, 0.1248, 0.7671], ["Hf", 0.6071, 0.095, 0.8798], ["O", 0.9784, 0.9986, 0.6563], ["O", 0.4519, 0.8879, 0.8911], ["Tb", 0.8408, 0.0424, 0.6842], ["O", 0.5006, 0.5262, 0.6581], ["O", 0.3776, 0.6908, 0.7591], ["O", 0.8375, 0.8844, 0.9046], ["O", 0.9813, 0.0672, 0.7784], ["Tb", 0.857, 0.9326, 0.8155], ["O", 0.3213, 0.6582, 0.6551], ["O", 0.4459, 0.248, 0.7145], ["Tb", 0.4454, 0.2219, 0.8411], ["Tb", 0.0372, 0.2417, 0.7419], ["Tb", 0.2102, 0.2821, 0.8048], ["Hf", 0.4853, 0.8338, 0.934], ["Tb", 0.776, 0.4547, 0.8746], ["O", 0.3494, 0.1733, 0.658], ["Tb", 0.5296, 0.2975, 0.9303], ["O", 0.9524, 0.5892, 0.7784], ["O", 0.7801, 0.7559, 0.7754], ["O", 0.3256, 0.3135, 0.9117], ["Tb", 0.1156, 0.2581, 0.8761], ["O", 0.9678, 0.479, 0.6557], ["O", 0.1459, 0.8397, 0.9594], ["Hf", 0.286, 0.9269, 0.8873], ["O", 0.1726, 0.8344, 0.6573], ["O", 0.2737, 0.2809, 0.7587], ["O", 0.354, 0.6559, 0.9583], ["O", 0.2266, 0.6765, 0.8175], ["Hf", 0.0268, 0.6731, 0.9348], ["O", 0.3101, 0.3112, 0.8496], ["O", 0.831, 0.1664, 0.9629], ["Hf", 0.8413, 0.0231, 0.9351], ["O", 0.4725, 0.9864, 0.6557], ["O", 0.8253, 0.6709, 0.6582], ["Tb", 0.2037, 0.8831, 0.8147]]}, "definitions": "The barrier for holes is the channel's valence edge less the insulator's, and that for electrons is the insulator's conduction edge less the channel's. By our own rule, the glass's valence edge passes over one filled level for every 20 anions, which in oxides usually puts it 0.2 to 0.7 eV under the highest, and with nitrogen can put it further. Its conduction edge passes over up to as many empty levels that are spread over fewer than ten atoms.", "run_times": ["r²SCAN and HSE06 on the channel's crystal in our DFT code (4 atoms): 11 s on 16 vCPUs (Intel Xeon).", "melt, quench and vibrations of the glass with PET-MAD, 6 runs (100 atoms): 2,439 to 3,209 s each on 4 vCPUs (AMD EPYC).", "r²SCAN relaxation of the glass in our DFT code, 6 runs (100 atoms): 208 to 530 s each on 16 vCPUs (AMD EPYC, Intel Xeon).", "levels of the glass in our DFT code, once with HSE06 and twice with dielectric-dependent PBE0, 6 runs (100 atoms): 342 to 630 s each on 16 vCPUs (AMD EPYC).", "melt and quench of the insulator on the channel with PET-MAD, 10 runs (285 atoms): 802 to 1,976 s each on 16 vCPUs (AMD EPYC, Intel Xeon).", "r²SCAN relaxation of the stack in our DFT code, 10 runs (375 atoms): 409 to 925 s each on 16 vCPUs (AMD EPYC, Intel Xeon)."]}